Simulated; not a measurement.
{"formula": "SrBiS2F", "space_group": "P4/nmm", "property": "point defect", "of": {"defect": "Cl on S's site", "site": ["S", "2c", 0.25, 0.25, 0.81]}, "method": {"name": "r²SCAN+rVV10 supercell at one k-point, searched from several starting structures in PBEsol, relaxed in VASP, given its energies by single points in our DFT code, corrected for its size, and set against HSE06's band edges", "program": "VASP 6.6.1 for the supercells' structures, with our DFT code for their energies, our DFT code for the band edges and the permittivity, and pydefect 0.10.1 for the correction", "known_error": "Twenty donors' levels were 0.15 eV from measured ones on average, but the seven deeper than 0.1 eV were 0.4 off and the worst 1.4; formation energies were 0.5 eV off for Schottky and Frenkel pairs, nearly all in halides, and a like calculation of neutral oxygen vacancies was 0.8 eV off. All those tests but the oxygen vacancies' had VASP's energies for the supercells, and not our DFT code's. The cells weren't relaxed again in our DFT code, which would usually change the energies only slightly."}, "notes": ["Only the nearest neighbours are listed, so longer bonds may be left out.", "The remaining notes are on the crystal's structure and ground state.", "The ground state's two gaps alone don't show whether spin–orbit coupling has inverted the bands.", "Without spin–orbit coupling, the gap in r²SCAN+rVV10 of a compound of Pb, Bi or Po can be far wider than the real one, as it is in PbTe and Bi₂Te₃.", "With spin–orbit coupling a gap in r²SCAN+rVV10 is usually too narrow, unless the bands are inverted, so it needn't be nearer the real one than the gap without."], "caution": "Some of these results are doubtful; see the notes after them.", "structure": {"origin_choice": 2, "cell": {"a": 4.03, "c": 13.905}, "sites": [["Sr", "2c", 0.25, 0.25, 0.1031], ["Bi", "2c", 0.25, 0.25, 0.6315], ["S", "2c", 0.25, 0.25, 0.3891], ["S", "2c", 0.25, 0.25, 0.81], ["F", "2a", 0.75, 0.25, 0]], "relaxed_in": "r²SCAN+rVV10", "starting_structure": "a measured one from the Crystallography Open Database"}, "values": {"host_band_gap_eV": 1.22, "stable_charges": [1, 0], "further_charges_may_be_stable": true, "transition_levels": [{"charges": "+1/0", "above_valence_band_eV": 1.22, "below_conduction_band_eV": 0.0, "kind": "shallow donor"}], "formation_energy_with_fermi_level_at_valence_band_top_eV": {"+1": -0.94, "0": 0.28}, "formation_energy_with_fermi_level_in_mid_gap_eV": -0.33, "growth_for_these_energies": {"favours_the_defect": "most", "chemical_potentials_from_elements_at_0_K_eV": {"Cl": -2.43, "S": -0.76}, "in_equilibrium_with": ["elemental Bi", "solid Bi₂S₃ from the Materials Project", "solid SrClF from the Materials Project"]}}, "ground_state": {"method": "r²SCAN+rVV10", "program": "our DFT code", "energy_above_hull_meV_per_atom": 0, "magnetic_order": "none"}, "notes_on_the_results": {"notes": ["By its imaginary polar vibration the perfect crystal would distort at 0 K, and these numbers are for the undistorted form.", "Charges from +1 to −1 were calculated, in a supercell of 80 atoms whose images lie 11.4 Å apart. There, at one mean-value k-point, away from Γ, VASP relaxed ten defect structures with PBEsol, and then, with r²SCAN+rVV10, the best at each charge that the defect held. A relaxation stops, often at its first step in the second functional, once it is predicted to gain under 4 meV more in the first or 8 meV in the second, and that gain is counted. One that runs out of steps may have up to 50 meV left. The size correction (after Kumagai and Oba) uses a static permittivity taken as 15 to over 200 by axis. In our DFT code's perturbation theory with r²SCAN a polar vibration is imaginary, at 76i cm⁻¹, so the crystal has no static permittivity of its own, and that vibration is taken as real and very soft. Of two sites it is on the one that is lowest at a charge of +1, by 0.91 eV in PBEsol. Its other charges were started only there, and on another site its levels may differ.", "Aligned by the mean electrostatic potential, HSE06's valence-band top lies 0.19 eV below r²SCAN+rVV10's, and its conduction-band bottom 0.04 eV above r²SCAN+rVV10's, whose gap is 1.00 eV with the supercell's settings. These values leave out spin–orbit coupling, which narrows the ground state's gap by 0.51 eV. Unless it is said below, a deep level stays put while those edges move, so its depth changes by that edge's shift.", "The formation energies and levels are from single points in our DFT code with r²SCAN+rVV10, at the same k-point, on the structures that VASP relaxed: the perfect cell's and the defect's at a charge of +1. The elements' energies are our DFT code's too, as the chemical potentials are. The structures, the spins, the orbitals that decide which states count and the band masses are VASP's. So are r²SCAN's own gap and band edges above.", "The level (+1/0) is shallow: no deeper state of its electron was found by a search that began in PBEsol, and a hydrogen-like model with a calculated band mass of 0.24 free-electron masses binds it by under 0.01 eV.", "At a charge of +1, it has 1 Bi at 2.87 Å, 4 Sr at 3.13 Å and 4 F at 3.33 Å, where S had 1 Bi at 2.48 Å, 4 Sr at 3.10 Å and 4 F at 3.32 Å.", "At a charge of −1 the extra electrons spread widely from each of the search's usual starting structures that settled in PBEsol, whose conduction band lies too low. So three distorted starting structures were relaxed again at a k-point where that band lies 1.14 eV higher. None gave a settled structure with those electrons localised in the gap. A DX centre isn't ruled out.", "Cl₂ and F₂ are taken as no richer than at 1000 K and 1 bar, and all else is at 0 K. With the Fermi level less than 0.94 eV above the valence-band top its energy is below zero, so it would form until it had pushed the Fermi level back. The supercell's shape and volume were held, and the strain around this Cl reaches its images, so the formation energies may be too high or too low."]}, "run_times": {"this_property": ["Our DFT code, r²SCAN single point, 2 runs (10 atoms): 7 s (36 k-points) and 11 s (243 k-points) on 4 vCPUs (AMD EPYC).", "Our DFT code, r²SCAN single point with band energies, 6 runs (10 atoms): from 6 s (36 k-points, bands at 8 k-points) to 10 s (147 k-points, bands at 4 k-points) on 4 vCPUs (AMD EPYC), summing to 48 s.", "Our DFT code, HSE06 single point with band energies (10 atoms, 98 k-points, bands at 1 k-point): 52 s on 16 vCPUs (AMD EPYC).", "Our DFT code, r²SCAN DFPT Γ-point phonons, permittivity and Born charges with their ground state (10 atoms, 128 k-points, 2,000-point k-mesh for the density and further k-points of its own for the field's response): 80 s on 16 vCPUs (AMD EPYC).", "pydefect, finite-size charge corrections, 9 runs: 3 to 4 s each on 4 vCPUs (AMD EPYC), summing to 32 s.", "Our DFT code, r²SCAN+rVV10 single point, 2 runs (80 atoms, 1 k-point): 21 s and 54 s (charged cell) on 4 vCPUs (Intel Xeon).", "Our DFT code, r²SCAN+rVV10 single point with band energies (10 atoms, 147 k-points, bands at 4 k-points): 10 s on 4 vCPUs (Intel Xeon).", "Its runs, timed or not, include those on the perfect crystal, and any on an element, but not those behind its hull of competing phases."]}}